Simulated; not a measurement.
{"formula": "BaZnGeSe4", "space_group": "Ama2", "property": "phonon spectrum", "method": {"name": "harmonic phonons by finite displacements in r²SCAN+rVV10", "program": "The DFT code for the forces and phonopy 4.13 for the interpolation, with our own scripts for the force constants and sums", "known_error": "In our tests of r²SCAN on insulators without moments, the highest optical frequency at Γ, without any longitudinal shift, was typically 1.3% from the measured one (91 crystals) and the entropy at 298 K 1.2% (62), with nine in ten within about 6 and 4%, but one soft polar mode was 30% too low."}, "notes": ["The force constants are from frozen waves at 6 distinct wavevectors, on a superlattice that is at least 12 Å across.", "The LO–TO splitting is from Born charges and ε∞ found by perturbation theory with r²SCAN.", "The optical frequencies at Γ are without the shift of the longitudinal modes.", "The sums over the modes are given whether or not the crystal survives to each temperature, and leave out anharmonicity and thermal expansion.", "An instability between the calculated wavevectors could be missed, as could a weak one to a uniform strain.", "The Debye temperature is that of a Debye spectrum with the same mean frequency, and can lie far from the usual one, which rests on the sound waves.", "The dispersion's lines are in the reciprocal axes of the conventional cell, and run from Γ up to the wave that doubles the primitive cell. A point with * is interpolated, which is least sure for the lowest branches, and can make a real mode imaginary. At ζ = 0 the longitudinal modes have their shift for that direction.", "Wavevectors q are in the reciprocal axes of the conventional cell. After ≡ comes the shortest equivalent one.", "The remaining notes are on the crystal's structure and ground state.", "The gap in r²SCAN+rVV10 is typically 20 to 30% too narrow, by our tests."], "values": {"has_imaginary_modes": false, "highest_frequency_cm-1": 305, "optical_frequencies_at_gamma_cm-1": [31, 44, 46, 54, 59, 60, 70, 72, 73, 85, 90, 90, 100, 107, 109, 120, 126, 130, 131, 131, 139, 146, 147, 159, 161, 172, 173, 175, 177, 207, 207, 209, 210, 271, 271, 273, 286, 295, 298], "highest_longitudinal_frequency_at_gamma_cm-1": 305, "frequencies_at_zone_boundary_cm-1": {"q = (1/2, 0, 0)": [22, 22, 26, 26, 43, 43, 50, 50, 68, 68, 73, 73, 86, 86, 97, 97, 106, 106, 126, 126, 132, 132, 140, 140, 147, 147, 160, 160, 173, 173, 180, 180, 207, 207, 209, 209, 271, 271, 286, 286, 296, 296], "q = (0, 1/2, 1/2)": [33, 38, 42, 52, 57, 59, 65, 67, 67, 76, 79, 82, 86, 90, 93, 97, 104, 104, 109, 113, 118, 123, 132, 134, 137, 138, 167, 168, 175, 177, 182, 184, 200, 201, 231, 233, 273, 275, 277, 278, 297, 302], "q = (1/2, 1/2, 1/2)": [34, 44, 47, 49, 55, 59, 64, 65, 71, 75, 77, 80, 85, 90, 95, 96, 102, 104, 110, 114, 116, 126, 132, 134, 136, 139, 167, 168, 176, 176, 181, 184, 200, 201, 231, 233, 273, 275, 278, 279, 298, 300], "q = (0, 0, 1) ≡ (0, 1, 0)": [38, 47, 49, 52, 52, 54, 55, 61, 63, 68, 72, 81, 82, 94, 97, 100, 105, 106, 123, 124, 125, 125, 134, 134, 147, 149, 162, 164, 173, 175, 177, 177, 207, 208, 209, 209, 274, 282, 284, 284, 299, 299], "q = (1/2, 0, 1) ≡ (1/2, 1, 0)": [44, 44, 50, 50, 51, 51, 58, 58, 70, 70, 79, 79, 82, 82, 99, 99, 104, 104, 123, 123, 128, 128, 132, 132, 148, 148, 163, 163, 175, 175, 177, 177, 207, 207, 209, 209, 280, 280, 283, 283, 299, 299]}, "dispersion_cm-1": {"(ζ, 0, 0)": {"ζ = 0": [0, 0, 0, 31, 44, 46, 54, 59, 60, 71, 72, 73, 85, 90, 94, 101, 107, 109, 120, 126, 131, 131, 133, 146, 147, 148, 159, 161, 172, 175, 177, 181, 207, 207, 209, 210, 271, 271, 286, 287, 295, 298], "ζ = 1/4*": [12, 13, 23, 29, 38, 45, 55, 56, 62, 71, 72, 73, 85, 88, 95, 102, 102, 108, 123, 129, 130, 132, 133, 146, 147, 147, 159, 161, 173, 174, 178, 181, 207, 207, 209, 209, 271, 271, 286, 287, 296, 297], "ζ = 1/2": [22, 22, 26, 26, 43, 43, 50, 50, 68, 68, 73, 73, 86, 86, 97, 97, 106, 106, 126, 126, 132, 132, 140, 140, 147, 147, 160, 160, 173, 173, 180, 180, 207, 207, 209, 209, 271, 271, 286, 286, 296, 296]}, "(0, ζ, 0)": {"ζ = 0": [0, 0, 0, 31, 44, 46, 54, 59, 60, 71, 72, 74, 85, 91, 94, 100, 107, 109, 120, 126, 131, 131, 138, 139, 146, 148, 159, 161, 172, 173, 177, 184, 207, 207, 209, 210, 271, 273, 284, 286, 295, 299], "ζ = 1/2*": [27, 27, 42, 43, 47, 49, 51, 61, 66, 68, 76, 77, 84, 87, 97, 98, 100, 109, 123, 125, 127, 131, 133, 138, 147, 148, 161, 162, 173, 174, 177, 181, 207, 207, 209, 210, 273, 277, 284, 285, 297, 299], "ζ = 1": [38, 47, 49, 52, 52, 54, 55, 61, 63, 68, 72, 81, 82, 94, 97, 100, 105, 106, 123, 124, 125, 125, 134, 134, 147, 149, 162, 164, 173, 175, 177, 177, 207, 208, 209, 209, 274, 282, 284, 284, 299, 299]}, "(0, 0, ζ)": {"ζ = 0": [0, 0, 0, 31, 44, 46, 54, 59, 63, 71, 72, 73, 86, 90, 91, 100, 107, 109, 120, 126, 131, 131, 131, 139, 147, 147, 160, 161, 173, 174, 175, 177, 207, 208, 210, 241, 271, 271, 273, 286, 298, 305], "ζ = 1/2*": [37, 42, 45, 51, 52, 60, 63, 64, 72, 73, 80, 82, 85, 87, 91, 97, 105, 105, 109, 115, 117, 124, 131, 133, 137, 139, 167, 167, 176, 176, 183, 184, 200, 202, 231, 233, 274, 274, 278, 278, 298, 302], "ζ = 1": [38, 47, 49, 52, 52, 54, 55, 61, 63, 68, 72, 81, 82, 94, 97, 100, 105, 106, 123, 124, 125, 125, 134, 134, 147, 149, 162, 164, 173, 175, 177, 177, 207, 208, 209, 209, 274, 282, 284, 284, 299, 299]}}, "density_of_states": {"bin_width_cm-1": 20, "percent_of_modes": [0, 4, 12, 13, 9, 8, 14, 2, 12, 2, 7, 3, 0, 7, 6, 1]}, "mean_frequency_cm-1": 140, "mean_frequency_by_element_cm-1": {"Ba": 82, "Zn": 141, "Ge": 205, "Se": 139}, "debye_temperature_of_the_mean_frequency_K": 269, "widest_gap_cm-1": 30, "branch_groups": [{"branches": 26, "range_cm-1": [0, 149], "kinetic_energy_percent": {"Se": 57, "Ba": 23, "Zn": 11}}, {"branches": 6, "range_cm-1": [159, 185], "kinetic_energy_percent": {"Se": 70, "Zn": 27}}, {"branches": 4, "range_cm-1": [200, 241], "kinetic_energy_percent": {"Se": 67, "Zn": 30}}, {"branches": 4, "range_cm-1": [271, 287], "kinetic_energy_percent": {"Ge": 56, "Se": 39}}, {"branches": 2, "range_cm-1": [295, 305], "kinetic_energy_percent": {"Ge": 62, "Se": 34}}], "zero_point_energy_meV_per_atom": 26.1, "vibrational_free_energy_meV_per_atom": {"50 K": 25, "100 K": 19, "200 K": -6, "298 K": -41, "600 K": -195, "1000 K": -458}, "vibrational_entropy_J_per_K_mol_atoms": {"50 K": 6.4, "100 K": 16.2, "200 K": 30.3, "298 K": 39.6, "600 K": 56.6, "1000 K": 69.2}, "isochoric_heat_capacity_J_per_K_mol_atoms": {"50 K": 10.2, "100 K": 17.7, "200 K": 22.5, "298 K": 23.8, "600 K": 24.6, "1000 K": 24.8}, "isochoric_specific_heat_at_298_K_J_per_g_K": 0.281, "mean_on_site_force_constant_N_per_m": {"Ba": 63, "Zn": 95, "Ge": 222, "Se": 112}, "rms_displacement_along_one_axis_at_298_K_Å": {"Ba": 0.123, "Zn": 0.13, "Ge": 0.107, "Se": 0.117}, "rms_displacement_along_one_axis_at_0_K_Å": {"Ba": 0.043, "Zn": 0.051, "Ge": 0.042, "Se": 0.046}, "rms_displacement_by_axis_at_298_K_Å": {"Ba": {"a": 0.112, "b": 0.109, "c": 0.145}, "Zn": {"a": 0.145, "b": 0.141, "c": 0.1}, "Ge": {"a": 0.113, "b": 0.111, "c": 0.094}, "Se": {"a": 0.118, "b": 0.119, "c": 0.114}}}, "structure": {"cell": {"a": 11.321, "b": 11.262, "c": 6.266}, "sites": [["Ba", "4a", 0, 0, 0], ["Zn", "4b", 0.25, 0.2455, 0.4927], ["Ge", "4b", 0.25, 0.2602, 0.9944], ["Se", "4b", 0.25, 0.0908, 0.7664], ["Se", "4b", 0.25, 0.4178, 0.7475], ["Se", "8c", 0.0867, 0.2548, 0.2306]], "relaxed_in": "r²SCAN+rVV10", "starting_structure": "a calculated one from the Open Quantum Materials Database"}, "ground_state": {"method": "r²SCAN+rVV10", "program": "dft", "energy_above_hull_meV_per_atom": 0, "magnetic_order": "none"}, "notes_on_the_results": {"notes": ["The zone's boundary is listed only where a wave doubles the cell. The softest mode there has 48% of its kinetic energy on Se and 33% on Ba, and moves the atoms mostly along c. Ba moves furthest."]}, "run_times": {"this_property": ["r²SCAN+rVV10 single point, 108 runs: from 9 s (14 atoms, 64 k-points) to 56 s (28 atoms, 32 k-points) on 16 vCPUs (AMD EPYC), summing to 50 min.", "r²SCAN DFPT permittivity and Born charges with their ground state (14 atoms, 48 k-points, further k-points of its own for the field's response): 41 s on 16 vCPUs (AMD EPYC).", "phonopy, phonon spectrum and thermal properties from given force constants (14 atoms): 3 s on 4 vCPUs (AMD EPYC).", "phonopy, phonon density of states from given force constants (14 atoms): 2 s on 4 vCPUs (AMD EPYC).", "phonopy, phonon dispersion from given force constants (14 atoms): 1 s on 4 vCPUs (AMD EPYC).", "Together these used 13 vCPU-hours."]}}